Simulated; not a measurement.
{"material": "amorphous Hf₀.₆Al₀.₄O₁.₈ on monolayer MoTe₂", "family": "amorphous insulators on monolayer channels", "design": {"channel": "MoTe2", "host": "Hf", "guest": "Al", "share": 0.4, "nitrogen": 0}, "what": "one periodic stack of amorphous Hf₀.₆Al₀.₄O₁.₈ and monolayer MoTe₂, with two interfaces", "formula": "Al20Hf30Mo12H8O94Te24", "method": "A stack is periodic, with one perfect trigonal prismatic sheet of 12 formula units between the two faces of a film of the insulator. The film was melted and quenched alone by the learned potential PET-MAD, with every mass set to 25 u, and four hydrogens on each face, which extra anions balance (two H₂O in an oxide). Restraints kept it within 21 Å, the anions apart, and each hydrogen on an anion near its face. That potential, with D3's dispersion, laid the sheet on the film and set the stack's height. Then r²SCAN+rVV10 relaxed its atoms for up to about eight steps at Γ, and r²SCAN at one other k-point lined up the sheet and the film's middle by the potentials at their atoms. The insulator's edges are medians over 6 cells of the glass alone, which PET-MAD quenched and r²SCAN relaxed. They are from PBE0 with 1/ε∞ of exact exchange, in one snapshot of PET-MAD's zero-point and 300 K vibrations. The sheet is cut from the 2H crystal, as r²SCAN+rVV10 relaxes that. Its edges are the free sheet's in HSE06, each moved as spin–orbit coupling moves r²SCAN's. The code is our DFT code, but for the crystal, the spin–orbit shifts and the glass's ε∞, which are VASP's.", "check_against_measurements": {"summary": "This method failed its check, against 20 barriers for holes by photoemission on MoS₂ and WS₂ of one or more layers. A change of insulator was 1.31 eV off (root mean square), where 0.5 was allowed and predicting no change gives 1.28. The values were 1.0 eV off, and the worst, one each of TiO₂ and ZnO, 2.5 eV. Three changes of channel on silica were 0.95 eV off, against 0.57. Six conduction edges by internal photoemission were from 0.4 eV too low to 1.4 eV too high. These figures are from before hydrogen was tethered to the anions in the melt. The channel's gap, which the barrier for electrons subtracts, is unchecked, as are the density, the permittivity and the bonds.", "properties": {}}, "caveats": ["The barriers rest on the dipoles of the film's faces, which the potential and the assumed amount of hydrogen set, and the standard errors leave that out. The potential feels no long-range field, and nothing keeps a film unpolarised. So a stack's barriers are for the film's middle, between faces whose own can differ by 2 eV. An insulator that is grown on a sheet may meet it quite differently, and its screening of the sheet's gap isn't included.", "A stack has a gap if r²SCAN gives it over 0.3 eV at its one k-point. The others are averaged in, and the mean is unsound if they are the majority.", "By our own rule, a cell is partly crystallised if its cations' strongest Bragg peak is over half a perfect crystal's. Glassy ones have 0.15 to 0.4 of it, and some lie between.", "The hybrid's gaps of these glasses can miss those of real films by about 2 eV either way. Silica's is 9.9 eV against a measured 8.9 (Afanas'ev and Stesmans, 2000).", "The quick quench leaves defects in some films, such as molecules of water, or silicon with under four anions."], "this_stack": {"electron_barrier_ev": 1.6, "hole_barrier_ev": 3.617, "r2scan_gap_at_one_k_point_ev": 1.533}, "mean_of_all_stacks": {"electron_barrier_ev": 1.986, "hole_barrier_ev": 3.224, "percent_with_a_gap": 100.0}, "partly_crystallised": false, "strongest_bragg_peak_of_the_cations": 0.167, "closest_pair_across_without_hydrogen": {"atoms": "Te–O", "angstrom": 3.18}, "hydrogens_on_no_anion": 0, "oxygens_with_two_or_more_hydrogens": 0, "quench_ps": 14.1, "structure_from_learned_potential": {"lattice_angstrom": [[12.271, 0.0, 0.0], [-6.135, 10.627, 0.0], [0.0, 0.0, 25.811]], "sites_fractional": [["Mo", 0.1692, 0.6691, 0.0699], ["Te", 0.8361, 0.3362, 1.0], ["Te", 0.8352, 0.3362, 0.1393], ["Mo", 0.3357, 0.0025, 0.0693], ["Te", 0.003, 0.6688, 0.9994], ["Te", 0.0026, 0.6703, 0.1388], ["Mo", 0.169, 0.1696, 0.0684], ["Te", 0.8353, 0.8357, 0.9989], ["Te", 0.8354, 0.8358, 0.1382], ["Mo", 0.3354, 0.5019, 0.0695], ["Te", 0.0014, 0.1694, 0.9994], ["Te", 0.0022, 0.1679, 0.1387], ["Mo", 0.5024, 0.8366, 0.0696], ["Te", 0.1676, 0.5002, 0.0008], ["Te", 0.1694, 0.5022, 0.1394], ["Mo", 0.5022, 0.336, 0.0692], ["Te", 0.1694, 0.0021, 0.999], ["Te", 0.1683, 0.003, 0.1373], ["Mo", 0.669, 0.6692, 0.0686], ["Te", 0.3362, 0.3363, 0.9993], ["Te", 0.3349, 0.3348, 0.1388], ["Mo", 0.835, 0.0024, 0.0689], ["Te", 0.5011, 0.6691, 0.9997], ["Te", 0.5029, 0.6691, 0.1384], ["Mo", 0.6693, 0.1695, 0.0696], ["Te", 0.3356, 0.8361, 0.0004], ["Te", 0.3357, 0.8361, 0.1395], ["Mo", 0.836, 0.503, 0.0694], ["Te", 0.5025, 0.169, 0.9999], ["Te", 0.5018, 0.1693, 0.1391], ["Mo", 0.0022, 0.8359, 0.0684], ["Te", 0.6693, 0.5021, 0.9994], ["Te", 0.6686, 0.503, 0.1386], ["Mo", 0.0016, 0.3353, 0.0701], ["Te", 0.6682, 0.0026, 0.9997], ["Te", 0.6694, 0.0028, 0.1392], ["O", 0.5636, 0.1357, 0.5779], ["O", 0.0687, 0.742, 0.6911], ["Hf", 0.088, 0.8318, 0.4174], ["O", 0.5383, 0.2263, 0.4731], ["O", 0.6253, 0.5131, 0.6379], ["O", 0.7276, 0.8456, 0.4834], ["Al", 0.162, 0.11, 0.7197], ["O", 0.4028, 0.2488, 0.4006], ["O", 0.9025, 0.6589, 0.7984], ["O", 0.5207, 0.842, 0.447], ["O", 0.5721, 0.2209, 0.2979], ["Al", 0.5631, 0.9607, 0.4912], ["O", 0.6912, 0.6832, 0.7383], ["Hf", 0.5252, 0.3893, 0.4529], ["O", 0.8366, 0.5095, 0.7182], ["Hf", 0.3602, 0.6366, 0.6546], ["Al", 0.8378, 0.742, 0.7699], ["O", 0.4159, 0.9352, 0.5184], ["Hf", 0.8689, 0.5522, 0.4997], ["O", 0.1394, 0.6829, 0.794], ["O", 0.2245, 0.6653, 0.6912], ["O", 0.2771, 0.4236, 0.2938], ["O", 0.3703, 0.2456, 0.3047], ["O", 0.4102, 0.6692, 0.8059], ["O", 0.4959, 0.5562, 0.4895], ["Hf", 0.1334, 0.5051, 0.5322], ["O", 0.5583, 0.5223, 0.3941], ["O", 0.4225, 0.1828, 0.6506], ["O", 0.2505, 0.3466, 0.3958], ["O", 0.7138, 0.2248, 0.7261], ["O", 0.768, 0.5728, 0.3081], ["Hf", 0.2207, 0.1757, 0.4275], ["O", 0.2193, 0.0176, 0.406], ["O", 0.8893, 0.2033, 0.6596], ["O", 0.0104, 0.0841, 0.6932], ["O", 0.1459, 0.4352, 0.8245], ["Hf", 0.7299, 0.8911, 0.5578], ["Hf", 0.6603, 0.695, 0.6579], ["O", 0.3848, 0.3783, 0.6038], ["O", 0.9144, 0.9251, 0.5709], ["O", 0.9693, 0.5876, 0.8775], ["Hf", 0.5371, 0.5274, 0.5622], ["O", 0.3409, 0.3179, 0.4818], ["Hf", 0.0362, 0.5792, 0.7248], ["Hf", 0.4444, 0.3589, 0.6756], ["O", 0.3818, 0.002, 0.3341], ["O", 0.1368, 0.0819, 0.5966], ["Al", 0.6317, 0.917, 0.684], ["Hf", 0.6946, 0.2493, 0.4328], ["O", 0.7476, 0.0017, 0.7308], ["O", 0.2279, 0.7743, 0.4162], ["O", 0.1709, 0.995, 0.681], ["O", 0.3859, 0.6025, 0.3976], ["O", 0.7164, 0.5201, 0.4627], ["O", 0.1533, 0.1442, 0.3487], ["O", 0.6015, 0.7952, 0.3493], ["O", 0.9291, 0.4355, 0.788], ["O", 0.1412, 0.8435, 0.3399], ["Hf", 0.3004, 0.5753, 0.3292], ["Hf", 0.742, 0.5707, 0.3822], ["O", 0.9973, 0.9221, 0.4482], ["Hf", 0.3048, 0.4719, 0.4569], ["O", 0.5689, 0.0086, 0.6575], ["O", 0.7077, 0.7044, 0.5732], ["O", 0.0719, 0.424, 0.7193], ["Al", 0.5486, 0.0701, 0.3228], ["Hf", 0.5873, 0.1859, 0.6599], ["O", 0.5303, 0.4956, 0.8084], ["Hf", 0.577, 0.7263, 0.417], ["O", 0.3326, 0.1394, 0.5558], ["O", 0.132, 0.5452, 0.3444], ["O", 0.7038, 0.4028, 0.8137], ["O", 0.4434, 0.6766, 0.2673], ["O", 0.0531, 0.8322, 0.6002], ["O", 0.5544, 0.3803, 0.5394], ["O", 0.7386, 0.3199, 0.6208], ["O", 0.9813, 0.5141, 0.648], ["Al", 0.7204, 0.3668, 0.7504], ["Hf", 0.1946, 0.7626, 0.6304], ["O", 0.3821, 0.7853, 0.6171], ["O", 0.939, 0.6425, 0.4128], ["Al", 0.8597, 0.5029, 0.8295], ["Al", 0.8756, 0.7411, 0.5811], ["O", 0.9657, 0.3626, 0.5661], ["Al", 0.502, 0.281, 0.3456], ["O", 0.9375, 0.8657, 0.7291], ["Hf", 0.24, 0.6152, 0.8298], ["Al", 0.0154, 0.8446, 0.6729], ["Hf", 0.5101, 0.6129, 0.7664], ["O", 0.8665, 0.3732, 0.4054], ["O", 0.7895, 0.3603, 0.5073], ["O", 0.087, 0.8695, 0.858], ["O", 0.4309, 0.5176, 0.7021], ["O", 0.637, 0.3637, 0.3862], ["O", 0.9018, 0.7485, 0.5109], ["O", 0.8466, 0.7213, 0.6508], ["Hf", 0.968, 0.0936, 0.6188], ["Hf", 0.7912, 0.4973, 0.644], ["O", 0.1573, 0.8635, 0.4933], ["Hf", 0.2382, 0.2563, 0.5561], ["Hf", 0.9277, 0.018, 0.7639], ["O", 0.1606, 0.9934, 0.2553], ["Hf", 0.0758, 0.9504, 0.5296], ["O", 0.6908, 0.1194, 0.4884], ["O", 0.2196, 0.3999, 0.5274], ["O", 0.2076, 0.5145, 0.6116], ["O", 0.6213, 0.1179, 0.382], ["Al", 0.4673, 0.947, 0.5908], ["O", 0.5878, 0.9222, 0.557], ["Al", 0.5192, 0.8254, 0.3026], ["O", 0.319, 0.9451, 0.6154], ["Hf", 0.7787, 0.2273, 0.5555], ["O", 0.8532, 0.5803, 0.5751], ["O", 0.2878, 0.2565, 0.7102], ["Hf", 0.0384, 0.3824, 0.6417], ["O", 0.0999, 0.0822, 0.7832], ["O", 0.5754, 0.9762, 0.2823], ["O", 0.5329, 0.7572, 0.7016], ["O", 0.3589, 0.7684, 0.3241], ["Al", 0.2836, 0.839, 0.3523], ["O", 0.12, 0.4401, 0.4502], ["O", 0.4992, 0.6373, 0.6107], ["Al", 0.267, 0.3023, 0.3297], ["O", 0.8351, 0.0889, 0.5665], ["Hf", 0.2694, 0.7782, 0.4938], ["Al", 0.8174, 0.1655, 0.7218], ["O", 0.7265, 0.884, 0.6402], ["O", 0.1286, 0.1237, 0.4984], ["O", 0.2998, 0.6321, 0.496], ["Al", 0.4935, 0.2112, 0.5387], ["O", 0.9278, 0.1964, 0.773], ["O", 0.8371, 0.857, 0.8163], ["O", 0.1028, 0.2643, 0.6074], ["Hf", 0.2354, 0.043, 0.3239], ["O", 0.7625, 0.7375, 0.4054], ["Al", 0.0455, 0.7217, 0.8375], ["O", 0.2304, 0.6695, 0.8999], ["O", 0.0421, 0.5791, 0.4847], ["Al", 0.8415, 0.8109, 0.4618], ["O", 0.1682, 0.6868, 0.5607], ["Al", 0.021, 0.3597, 0.7827], ["Al", 0.274, 0.063, 0.6222], ["O", 0.5994, 0.3412, 0.7043], ["Hf", 0.0341, 0.513, 0.4087], ["H", 0.7973, 0.5584, 0.276], ["H", 0.1037, 0.9072, 0.2464], ["H", 0.4851, 0.6334, 0.2545], ["H", 0.5372, 0.2158, 0.2639], ["H", 0.5814, 0.4564, 0.8151], ["H", 0.1431, 0.6346, 0.9105], ["H", 0.1266, 0.9433, 0.8364], ["H", 0.8868, 0.8655, 0.8469]]}, "structure_after_r2scan": {"lattice_angstrom": [[12.271, 0.0, 0.0], [-6.135, 10.627, 0.0], [0.0, 0.0, 25.811]], "sites_fractional": [["Mo", 0.2564, 0.6893, 0.0823], ["Te", 0.9223, 0.3556, 0.0126], ["Te", 0.922, 0.3556, 0.1529], ["Mo", 0.4224, 0.0209, 0.0816], ["Te", 0.0878, 0.6889, 0.0138], ["Te", 0.0886, 0.6897, 0.1516], ["Mo", 0.2567, 0.1894, 0.0824], ["Te", 0.9219, 0.8561, 0.0119], ["Te", 0.9209, 0.8545, 0.1514], ["Mo", 0.4207, 0.5207, 0.0827], ["Te", 0.0887, 0.1892, 0.0131], ["Te", 0.089, 0.1885, 0.1522], ["Mo", 0.5883, 0.856, 0.0824], ["Te", 0.2547, 0.5212, 0.013], ["Te", 0.2546, 0.5225, 0.1526], ["Mo", 0.5875, 0.3565, 0.0823], ["Te", 0.256, 0.0228, 0.0121], ["Te", 0.2584, 0.0228, 0.1513], ["Mo", 0.7562, 0.6886, 0.0816], ["Te", 0.4217, 0.3561, 0.0124], ["Te", 0.4213, 0.3551, 0.1529], ["Mo", 0.9214, 0.0217, 0.0823], ["Te", 0.5877, 0.688, 0.0128], ["Te", 0.5899, 0.6888, 0.1511], ["Mo", 0.7564, 0.19, 0.0827], ["Te", 0.422, 0.8544, 0.012], ["Te", 0.422, 0.8555, 0.1523], ["Mo", 0.9207, 0.5205, 0.0824], ["Te", 0.5893, 0.1898, 0.0128], ["Te", 0.5875, 0.1887, 0.1515], ["Mo", 0.089, 0.8576, 0.0821], ["Te", 0.7551, 0.5214, 0.0121], ["Te", 0.7549, 0.5223, 0.1518], ["Mo", 0.0879, 0.3556, 0.0829], ["Te", 0.7551, 0.0228, 0.013], ["Te", 0.7552, 0.0223, 0.1523], ["O", 0.5454, 0.1316, 0.5765], ["O", 0.0506, 0.7393, 0.6879], ["Hf", 0.0636, 0.8212, 0.4125], ["O", 0.52, 0.2156, 0.472], ["O", 0.6061, 0.5055, 0.6336], ["O", 0.7018, 0.8447, 0.4799], ["Al", 0.1415, 0.1077, 0.7155], ["O", 0.3799, 0.2265, 0.3994], ["O", 0.8913, 0.6568, 0.7916], ["O", 0.4766, 0.8355, 0.4506], ["O", 0.549, 0.2193, 0.297], ["Al", 0.5403, 0.9618, 0.4924], ["O", 0.6742, 0.6791, 0.7346], ["Hf", 0.5032, 0.3726, 0.4504], ["O", 0.8171, 0.5016, 0.7136], ["Hf", 0.3416, 0.6322, 0.6527], ["Al", 0.8222, 0.7385, 0.7652], ["O", 0.3938, 0.9364, 0.5193], ["Hf", 0.8482, 0.5484, 0.494], ["O", 0.124, 0.6785, 0.792], ["O", 0.2037, 0.6585, 0.6881], ["O", 0.2501, 0.419, 0.2889], ["O", 0.3471, 0.2431, 0.3028], ["O", 0.3869, 0.6613, 0.8005], ["O", 0.4786, 0.5558, 0.4847], ["Hf", 0.1169, 0.5031, 0.5288], ["O", 0.5227, 0.4828, 0.3856], ["O", 0.4022, 0.1772, 0.6464], ["O", 0.2354, 0.3437, 0.3912], ["O", 0.6954, 0.2216, 0.7228], ["O", 0.7436, 0.5673, 0.3053], ["Hf", 0.2005, 0.1707, 0.4224], ["O", 0.1861, 0.0068, 0.3996], ["O", 0.8703, 0.2013, 0.6559], ["O", 0.9899, 0.0816, 0.6894], ["O", 0.1257, 0.4329, 0.8229], ["Hf", 0.7095, 0.8879, 0.5556], ["Hf", 0.6379, 0.6855, 0.6549], ["O", 0.3642, 0.3721, 0.5997], ["O", 0.8933, 0.9192, 0.5672], ["O", 0.9491, 0.5879, 0.8748], ["Hf", 0.517, 0.5224, 0.5575], ["O", 0.3202, 0.3123, 0.4777], ["Hf", 0.018, 0.5783, 0.7234], ["Hf", 0.4249, 0.3527, 0.6711], ["O", 0.354, 0.9945, 0.3265], ["O", 0.1157, 0.0775, 0.5924], ["Al", 0.612, 0.9116, 0.6814], ["Hf", 0.674, 0.2367, 0.4284], ["O", 0.7298, 0.999, 0.727], ["O", 0.2115, 0.775, 0.4104], ["O", 0.1499, 0.9927, 0.6769], ["O", 0.3706, 0.5999, 0.3939], ["O", 0.6906, 0.5106, 0.4597], ["O", 0.1301, 0.142, 0.3453], ["O", 0.584, 0.8148, 0.3542], ["O", 0.9111, 0.4333, 0.7855], ["O", 0.1147, 0.8333, 0.335], ["Hf", 0.2848, 0.5726, 0.3253], ["Hf", 0.7111, 0.5573, 0.3789], ["O", 0.9686, 0.9084, 0.4437], ["Hf", 0.2857, 0.4656, 0.4527], ["O", 0.5472, 0.003, 0.6558], ["O", 0.6865, 0.6985, 0.5695], ["O", 0.05, 0.4198, 0.7162], ["Al", 0.5225, 0.0659, 0.3186], ["Hf", 0.5681, 0.1817, 0.6577], ["O", 0.5159, 0.4967, 0.8075], ["Hf", 0.5504, 0.7347, 0.4191], ["O", 0.3104, 0.1307, 0.5523], ["O", 0.1169, 0.5415, 0.3436], ["O", 0.6862, 0.4027, 0.8102], ["O", 0.4443, 0.6765, 0.2705], ["O", 0.0319, 0.8257, 0.5958], ["O", 0.53, 0.3709, 0.5366], ["O", 0.7207, 0.3168, 0.6181], ["O", 0.9684, 0.5181, 0.6433], ["Al", 0.6999, 0.3627, 0.7472], ["Hf", 0.1719, 0.7506, 0.6259], ["O", 0.3618, 0.7787, 0.6151], ["O", 0.9112, 0.6306, 0.4107], ["Al", 0.8422, 0.5009, 0.8271], ["Al", 0.8542, 0.7354, 0.577], ["O", 0.9475, 0.3608, 0.5629], ["Al", 0.4791, 0.2799, 0.3438], ["O", 0.9181, 0.8629, 0.724], ["Hf", 0.2226, 0.6125, 0.8303], ["Al", 0.9971, 0.8409, 0.6688], ["Hf", 0.493, 0.6094, 0.7639], ["O", 0.8465, 0.353, 0.4], ["O", 0.7704, 0.3557, 0.5026], ["O", 0.0734, 0.8689, 0.8532], ["O", 0.4209, 0.5152, 0.6988], ["O", 0.6189, 0.3501, 0.3847], ["O", 0.8757, 0.7416, 0.5069], ["O", 0.8262, 0.7132, 0.6468], ["Hf", 0.9496, 0.0906, 0.6149], ["Hf", 0.7766, 0.4959, 0.6392], ["O", 0.1359, 0.8548, 0.4879], ["Hf", 0.2182, 0.2514, 0.5518], ["Hf", 0.908, 0.0143, 0.7605], ["O", 0.1093, 0.9867, 0.2564], ["Hf", 0.0546, 0.9424, 0.5242], ["O", 0.6735, 0.1135, 0.4865], ["O", 0.2066, 0.3999, 0.5249], ["O", 0.1888, 0.5123, 0.6086], ["O", 0.588, 0.1026, 0.3798], ["Al", 0.4443, 0.9412, 0.5905], ["O", 0.5661, 0.9175, 0.5562], ["Al", 0.5031, 0.8279, 0.3015], ["O", 0.2956, 0.9364, 0.6142], ["Hf", 0.762, 0.2278, 0.5524], ["O", 0.835, 0.5758, 0.5699], ["O", 0.2671, 0.2541, 0.7055], ["Hf", 0.0197, 0.3806, 0.6385], ["O", 0.0797, 0.0792, 0.7789], ["O", 0.5566, 0.9763, 0.2787], ["O", 0.5129, 0.7519, 0.6988], ["O", 0.3376, 0.7633, 0.3182], ["Al", 0.258, 0.8318, 0.3451], ["O", 0.0978, 0.4251, 0.4475], ["O", 0.4775, 0.6295, 0.6073], ["Al", 0.2413, 0.298, 0.3243], ["O", 0.8153, 0.0847, 0.5637], ["Hf", 0.2614, 0.7787, 0.4864], ["Al", 0.8, 0.1633, 0.7185], ["O", 0.7046, 0.8761, 0.6373], ["O", 0.1093, 0.1155, 0.4935], ["O", 0.2776, 0.6241, 0.4888], ["Al", 0.4719, 0.2017, 0.537], ["O", 0.9094, 0.1935, 0.7701], ["O", 0.8181, 0.8513, 0.8117], ["O", 0.0829, 0.2614, 0.6031], ["Hf", 0.2073, 0.037, 0.3194], ["O", 0.7202, 0.7177, 0.4056], ["Al", 0.0301, 0.7196, 0.8349], ["O", 0.2348, 0.6826, 0.8985], ["O", 0.0188, 0.5667, 0.4801], ["Al", 0.8124, 0.8016, 0.458], ["O", 0.1576, 0.6862, 0.5539], ["Al", 0.0027, 0.3574, 0.7805], ["Al", 0.2525, 0.0561, 0.6187], ["O", 0.5755, 0.3329, 0.7025], ["Hf", 0.0113, 0.495, 0.406], ["H", 0.7678, 0.5599, 0.2707], ["H", 0.0367, 0.9098, 0.2453], ["H", 0.4927, 0.6415, 0.2564], ["H", 0.5225, 0.22, 0.2616], ["H", 0.5656, 0.4558, 0.8139], ["H", 0.1692, 0.6617, 0.9238], ["H", 0.1116, 0.9447, 0.8328], ["H", 0.8609, 0.8596, 0.8443]]}, "definitions": "The barrier for holes is the channel's valence edge less the insulator's, and that for electrons is the insulator's conduction edge less the channel's. By our own rule, the glass's valence edge passes over one filled level for every 20 anions, which in oxides usually puts it 0.2 to 0.7 eV under the highest, and with nitrogen can put it further. Its conduction edge passes over up to as many empty levels that are spread over fewer than ten atoms.", "run_times": ["r²SCAN and HSE06 on the channel in our DFT code, 2 runs (3 to 12 atoms): 17 to 235 s each on 16 vCPUs (AMD EPYC, Intel Xeon).", "melt, quench and vibrations of the glass with PET-MAD, 6 runs (112 atoms): 1,629 to 2,533 s each on 4 vCPUs (AMD EPYC).", "r²SCAN relaxation of the glass in our DFT code, 6 runs (112 atoms): 223 to 724 s each on 16 vCPUs (AMD EPYC, Intel Xeon).", "levels of the glass in our DFT code, once with HSE06 and twice with dielectric-dependent PBE0, 6 runs (112 atoms): 414 to 774 s each on 16 vCPUs (AMD EPYC, Intel Xeon).", "melt and quench of the film with PET-MAD, 16 runs (152 atoms): 2,379 to 5,106 s each on 4 vCPUs (AMD EPYC).", "relaxation of the sheet on the film with PET-MAD and D3, 16 runs (188 atoms): 574 to 881 s each on 4 vCPUs (AMD EPYC).", "r²SCAN+rVV10 relaxation of the stack in our DFT code, 16 runs (188 atoms): 121 to 443 s each on 16 vCPUs (AMD EPYC, Intel Xeon)."]}